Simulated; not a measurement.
{"formula": "Bi4(P2Se6)3", "space_group": "P-1", "property": "refractive index and optical absorption", "method": {"name": "r²SCAN+rVV10 by independent particles, moved to HSE06's gap, without excitons, local fields, phonons or spin–orbit coupling", "program": "dft", "known_error": "In our tests on 54 crystals with direct gaps over 1.2 eV, it missed the refractive index measured below the gap by 3% on average, while Abbe numbers were about a quarter too high, and absorption near the edge was often only half the measured."}, "notes": ["Local fields, which are strong in a molecule or a molecular ion, would lower the index most along its bonds, and can halve the birefringence. If p, d or f levels of Bi form a band edge, spin–orbit coupling mixes them, which can brighten a weak or forbidden transition, though not one that parity forbids.", "The onsets share the error of HSE06's gap. In our tests on 56 compounds of Tl, Pb or Bi, HSE06 without spin–orbit coupling missed the measured gap by 0.5 eV on average, and was usually too wide.", "Coordinates of k are in the reciprocal axes of the conventional cell.", "The remaining notes are on the crystal's structure and ground state.", "Without spin–orbit coupling, the gap in r²SCAN+rVV10 of a compound of Pb, Bi or Po can be far wider than the real one, as it is in PbTe and Bi₂Te₃.", "With spin–orbit coupling a gap in r²SCAN+rVV10 is usually too narrow, so it needn't be nearer the real one than the gap without."], "caution": "Some of these results are doubtful; see the notes after them.", "structure": {"cell": {"a": 6.796, "b": 12.261, "c": 17.899, "alpha": 93.81, "beta": 90.43, "gamma": 91.58}, "sites": [["Bi", "2i", 0.0211, 0.1001, 0.1128], ["Bi", "2i", 0.0664, 0.4673, 0.8108], ["Bi", "2i", 0.4317, 0.9721, 0.3103], ["Bi", "2i", 0.4704, 0.6053, 0.6158], ["P", "2i", 0.0525, 0.1647, 0.7716], ["P", "2i", 0.0611, 0.4894, 0.4423], ["P", "2i", 0.0732, 0.8248, 0.113], ["P", "2i", 0.4278, 0.4131, 0.1512], ["P", "2i", 0.4308, 0.0792, 0.4872], ["P", "2i", 0.4523, 0.7468, 0.8197], ["Se", "2i", 0.1168, 0.9888, 0.7494], ["Se", "2i", 0.1203, 0.3179, 0.4193], ["Se", "2i", 0.1432, 0.6553, 0.0835], ["Se", "2i", 0.155, 0.3782, 0.0861], ["Se", "2i", 0.1593, 0.4362, 0.6271], ["Se", "2i", 0.1725, 0.7771, 0.3009], ["Se", "2i", 0.1651, 0.0294, 0.4216], ["Se", "2i", 0.1677, 0.1043, 0.9519], ["Se", "2i", 0.1986, 0.7008, 0.7463], ["Se", "2i", 0.3009, 0.1887, 0.244], ["Se", "2i", 0.3144, 0.2706, 0.779], ["Se", "2i", 0.3273, 0.9396, 0.114], ["Se", "2i", 0.3344, 0.5949, 0.446], ["Se", "2i", 0.3514, 0.8501, 0.5869], ["Se", "2i", 0.3552, 0.5102, 0.9203], ["Se", "2i", 0.3643, 0.1668, 0.5938], ["Se", "2i", 0.3753, 0.5095, 0.258], ["Se", "2i", 0.3886, 0.8322, 0.9267]], "relaxed_in": "r²SCAN+rVV10", "starting_structure": "a measured one from the Crystallography Open Database"}, "values": {"refractive_index_at_long_wavelengths": 3.1, "electronic_permittivity": 9.64, "refractive_index_at_589_nm": 3.67, "refractive_index_at_589_nm_by_polarisation": {"at 16° from a": 3.58, "at 34° from c": 3.68, "at 29° from b": 3.73}, "birefringence_at_long_wavelengths": 0.08, "birefringence_at_589_nm": 0.159, "abbe_number": null, "onset_of_direct_absorption_at_1_per_μm_eV": 2.23, "onset_above_band_gap_eV": 0.19, "onset_of_direct_absorption_at_10_per_μm_eV": 2.55, "direct_absorption_at_589_nm_per_μm": 0, "efficiency_of_an_ideal_solar_cell_0.5_μm_thick_by_direct_absorption_percent": 16.5}, "ground_state": {"method": "r²SCAN+rVV10", "program": "dft", "energy_above_hull_meV_per_atom": 0, "magnetic_order": "none"}, "notes_on_the_results": {"notes": ["Every transition is moved up by 0.42 eV, which makes the least direct gap 2.15 eV, as in HSE06. The band gap in HSE06 is 2.04 eV, and without phonons nothing is absorbed between the two.", "The transition across r²SCAN+rVV10's least direct gap, at the zone-boundary point k = (0.5, 0, −0.5), is weak: its Kane energy 2|p|²/m is 0.16 eV, as a mean over polarisations. The first transition at that point whose mean Kane energy is 1 eV or more lies 0.84 eV higher.", "The polarisations' onsets lie close together: their spread, from where one reaches 1 per μm to where all do, is 0.06 eV.", "Up to 9 eV, the mean ε₂, smoothed by 0.1 eV, has a peak of 17 at 3.8 eV.", "The mean index rises by 0.6909 from 656 to 486 nm, for an Abbe number of 3.9, which doesn't count, since the crystal absorbs at or near those wavelengths.", "Sunlight (AM1.5G) offers 13.6 mA/cm² above the band gap of 2.04 eV, of which a film 500 nm thick on a mirror, with no reflection at its front, absorbs 10.3 by direct transitions. With only the radiative loss of a perfect absorber with that gap, a film's efficiency would be 16.5%.", "Spin–orbit coupling, which is left out, narrows the least direct gap by 0.50 eV, and may move the onsets by as much. The absorption at 589 nm could then be much stronger. A solar cell's efficiency could be far from this one.", "The remaining notes are on the crystal's structure and ground state.", "The ground state's band edges weren't searched for again with spin–orbit coupling, so its gap with that may be too wide."]}, "run_times": {"this_property": ["HSE06 single point with band energies (56 atoms, 4 k-points, bands at 3 k-points): 94 s on 32 vCPUs (AMD EPYC).", "r²SCAN+rVV10 single point with independent-particle optics (56 atoms, 12 k-points, 6-point k-mesh for the optics, 643 bands, k·p interpolation between the k-points): 2.5 min on 16 vCPUs (AMD EPYC).", "r²SCAN+rVV10 single point with independent-particle optics (56 atoms, 12 k-points, 1 k-point for the optics, 98 empty bands): 2.0 min on 16 vCPUs (AMD EPYC).", "Together these used 2.0 vCPU-hours."]}}